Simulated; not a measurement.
{"formula": "CuAl3", "space_group": "Pnma", "property": "relaxed structure and formation energy", "method": {"name": "r²SCAN", "program": "dft", "known_error": "On alloys and other crystals with few anions or none in our tests, it missed measured formation enthalpies by 0.05 eV per atom and volumes by 1.5% on average. Its competing phases and elements may have used any of our builds. Put on one zero, their energies agreed within 0.13 meV per atom in nine of ten, but about one magnetic run in fifty ended in another state."}, "notes": ["A learned potential took the relaxation's first steps, and DFT finished it. No distortion of lower symmetry was looked for, except any that an order of spins or orbitals brings, so the crystal may be unstable against one.", "The hull is built from a list of measured and predicted phases of these elements, in the same method. Most of those were relaxed by a learned potential and then loosely by DFT, which in a few left the potential's cell as it was.", "In our tests the cohesive energies of 22 transition metals missed by 0.4 eV per atom on average, and a compound carries its elements' errors in proportion.", "The states at the Fermi level are averaged over about 0.1 eV.", "A label such as Al1 counts that element's sites, in the structure's order.", "The formation energy is relative to fcc Cu and fcc Al."], "structure": {"cell": {"a": 6.391, "b": 7.555, "c": 5.021}, "sites": [["Cu", "4c", 0.1256, 0.25, 0.0548], ["Al", "4c", 0.0051, 0.25, 0.579], ["Al", "8d", 0.1758, 0.5456, 0.8475]], "relaxed_in": "r²SCAN", "before_relaxation": {"source": "a calculated one from the Alexandria database", "space_group": "Pnma", "cell": {"a": 6.461, "b": 7.624, "c": 5.076}, "sites": [["Cu", "4c", 0.1256, 0.25, 0.0552], ["Al", "4c", 0.0072, 0.25, 0.5786], ["Al", "8d", 0.1763, 0.5458, 0.8495]]}}, "values": {"formation_energy_eV_per_atom": -0.084, "energy_above_hull_meV_per_atom": 75, "cohesive_energy_eV_per_atom": 3.75, "band_gap_eV": 0.0, "states_at_fermi_level_per_eV_per_atom": 0.3, "unenhanced_sommerfeld_coefficient_mJ_per_K2_per_mol_of_atoms": 0.71, "density_g_per_cm3": 3.96, "volume_Å3_per_atom": 15.15, "magnetic_order": "none", "dimensions_of_bonding": 3, "is_polar": false, "nearest_neighbours_Å": {"Cu–Al": 2.48}, "neighbours": {"Cu": "9 Al at 2.48 to 2.74 Å", "Al1": "3 Cu (1 at 2.51, 1 at 2.52 and 1 at 2.74 Å) and 8 Al at 2.81 to 3.09 Å", "Al2": "3 Cu (2 at 2.48 and 1 at 2.52 Å) and 8 Al at 2.77 to 3.09 Å"}, "shortest_distances_of_other_pairs_Å": {"Cu–Cu": 3.75}, "lowest_mixture_of_other_formulas": [{"formula": "CuAl2", "space_group": "Fm-3m", "share_of_atoms": 0.75, "formation_energy_eV_per_atom": -0.211, "structure_is_from": "the Materials Project"}, {"formula": "Al", "share_of_atoms": 0.25}], "energy_above_that_mixture_meV_per_atom": 75}, "notes_on_the_results": {"notes": ["Another structure of this formula, one from the Materials Project in space group P4/mmm, lies 11 meV per atom below the crystal. That structure has a formation energy of −0.094 eV per atom and 14.6 Å³ per atom, and is listed with 4 atoms in its primitive cell. On its own mesh of k-points, that structure's gap is zero in r²SCAN.", "No lower state came from starting with parallel or opposed spins."]}, "run_times": {"relaxation_and_ground_state": ["The learned potential PET-MAD, first guess at the structure, which DFT may not use (16 atoms): 12 s on 4 vCPUs (AMD EPYC).", "r²SCAN single point, 3 runs (16 atoms): from 11 s (144 k-points, light settings) to 19 s (54 k-points, spin-polarised) on 4 vCPUs (AMD EPYC), summing to 43 s.", "r²SCAN single point, 8 runs: from 8 s (16 atoms, 144 k-points, spin-polarised, light settings) to 14 s (32 atoms, 72 k-points, spin-polarised, light settings) on 16 vCPUs (AMD EPYC), summing to 84 s.", "r²SCAN relaxation, 2 runs (16 atoms, 6 steps): 12 s (160 k-points) and 15 s (360 k-points) on 16 vCPUs (AMD EPYC).", "r²SCAN single point with band energies (16 atoms, 200 k-points, bands at 180 k-points): 11 s on 16 vCPUs (AMD EPYC).", "Together these used 36 vCPU-minutes."]}}